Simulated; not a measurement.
{"formula": "Sr2Ni2Ge", "space_group": "R-3m", "property": "relaxed structure and formation energy", "method": {"name": "r²SCAN+rVV10", "program": "dft", "known_error": "On layered crystals in our tests, it missed measured formation enthalpies by 0.08 eV per atom and volumes by 1.9% on average. Its competing phases and elements may have used any of our builds. Put on one zero, their energies agreed within 0.13 meV per atom in nine of ten, but about one magnetic run in fifty ended in another state."}, "notes": ["A learned potential took the relaxation's first steps, and DFT finished it. No distortion of lower symmetry was looked for, except any that an order of spins or orbitals brings, so the crystal may be unstable against one.", "In our tests the cohesive energies of 22 transition metals missed by 0.4 eV per atom on average, and a compound carries its elements' errors in proportion.", "The states at the Fermi level are averaged over about 0.1 eV."], "caution": "Some of these results are doubtful; see the notes after them.", "structure": {"cell": {"a": 4.096, "c": 27.007}, "sites": [["Sr", "6c", 0, 0, 0.4257], ["Ni", "6c", 0, 0, 0.3184], ["Ge", "3a", 0, 0, 0]], "relaxed_in": "r²SCAN+rVV10", "before_relaxation": {"source": "a calculated one from the Alexandria database", "space_group": "R-3m", "cell": {"a": 4.151, "c": 27.346}, "sites": [["Sr", "6c", 0, 0, 0.4248], ["Ni", "6c", 0, 0, 0.3178], ["Ge", "3a", 0, 0, 0]]}}, "values": {"formation_energy_eV_per_atom": -0.31, "cohesive_energy_eV_per_atom": 3.86, "band_gap_eV": 0.0, "states_at_fermi_level_per_eV_per_atom": 0.6, "unenhanced_sommerfeld_coefficient_mJ_per_K2_per_mol_of_atoms": 1.42, "density_g_per_cm3": 4.64, "volume_Å3_per_atom": 26.16, "magnetic_order": "antiferromagnetic", "kind_of_order_is_decided_in_this_method": true, "net_moment_μB_per_formula_unit": 0.0, "dimensions_of_bonding": 2, "is_polar": false, "nearest_neighbours_Å": {"Ni–Ge": 2.4, "Sr–Ni": 2.9}, "neighbours": {"Sr": "4 Ni (1 at 2.90 and 3 at 3.16 Å)", "Ni": "3 Ge at 2.40 Å, 3 Ni at 2.50 Å and 4 Sr (1 at 2.90 and 3 at 3.16 Å)", "Ge": "6 Ni at 2.40 Å"}, "shortest_distances_of_other_pairs_Å": {"Sr–Ge": 3.44}, "energy_above_hull_meV_per_atom": null}, "notes_on_the_results": {"notes": ["Relaxing this order promised next to no gain, so its structure is the one that was relaxed without spin.", "The energy above the hull has no value, since the competing phases weren't searched for spins that no one atom holds, which could lower them too. Nor were the elements, so the formation energy may be too low. The crystal's state without spin lies at least 90 meV per atom above the hull, by our list of measured and predicted phases in the same method, and perhaps much more.", "The strongest bonds, judged by their lengths, form layers, and the shortest contact between those is Sr–Sr at 4.01 Å.", "The formation energy is relative to fcc Sr (ferromagnetic in r²SCAN+rVV10, unlike the real metal; the moments lower that metal by about 8 meV per Sr atom), ferromagnetic fcc Ni and diamond Ge.", "The spin density's absolute value adds up to 0.45 μB per formula unit, and the moments within atomic spheres, without their signs, to 0.04. Before it's relaxed, this state lies 2.5 meV per atom below the one without spin, and 2.2 on a finer k-mesh. DFT often gives a metal weak moments that the real one lacks, so this one's may not be real.", "The Sr–Sr contact of 4.01 Å isn't counted as a bond, but is at most 5% longer than the bonds in Sr metal, so the crystal's bonding may well be three-dimensional after all."]}, "run_times": {"relaxation_and_ground_state": ["The learned potential PET-OMat, first guess at the structure, which DFT may not use (5 atoms): 11 s on 4 vCPUs (AMD EPYC).", "r²SCAN+rVV10 single point, 8 runs (5 atoms): from 8 s (392 k-points, light settings) to 18 s (338 k-points, spin-polarised, light settings) on 4 vCPUs (AMD EPYC), summing to 92 s.", "r²SCAN+rVV10 single point, 3 runs (10 atoms, spin-polarised, light settings): from 6 s (169 k-points) to 17 s (196 k-points) on 16 vCPUs (AMD EPYC), summing to 36 s.", "r²SCAN+rVV10 relaxation (5 atoms, 392 k-points, 6 steps): 9 s on 16 vCPUs (AMD EPYC).", "r²SCAN+rVV10 single point, 14 runs: from 5 s (5 atoms, 128 k-points, light settings) to 5.1 min (10 atoms, 392 k-points, spin-polarised) on 4 vCPUs (Intel Xeon), summing to 10 min.", "r²SCAN+rVV10 single point (10 atoms, 1,024 k-points, spin-polarised): 76 s on 16 vCPUs (Intel Xeon).", "r²SCAN+rVV10 single point with band energies (10 atoms, 392 k-points, bands at 233 k-points, spin-polarised): 5.4 min on 16 vCPUs (Intel Xeon).", "Together these used 2.8 vCPU-hours."]}}